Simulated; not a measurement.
{"formula": "Sc6MgZr3", "space_group": "P2_1/m", "property": "relaxed structure and formation energy", "method": {"name": "r²SCAN", "program": "dft", "known_error": "On alloys and other crystals with few anions or none in our tests, it missed measured formation enthalpies by 0.05 eV per atom and volumes by 1.5% on average. Its competing phases and elements may have used any of our builds. Put on one zero, their energies agreed within 0.13 meV per atom in nine of ten, but about one magnetic run in fifty ended in another state."}, "notes": ["A learned potential took the relaxation's first steps, and DFT finished it. No distortion of lower symmetry was looked for, except any that an order of spins or orbitals brings, so the crystal may be unstable against one.", "The hull is built from a list of measured and predicted phases of these elements, in the same method. Most of those were relaxed by a learned potential and then loosely by DFT, which in a few left the potential's cell as it was.", "In our tests the cohesive energies of 22 transition metals missed by 0.4 eV per atom on average, and a compound carries its elements' errors in proportion.", "The states at the Fermi level are averaged over about 0.1 eV.", "A label such as Sc1 counts that element's sites, in the structure's order.", "The formation energy is relative to hcp Sc (ferromagnetic in r²SCAN, unlike the real metal; the moments lower that metal by about 40 meV per Sc atom), hcp Mg and ω-Zr (lower in r²SCAN than its usual form).", "Our list of phases has no other structure of this formula, so none was compared."], "caution": "Some of these results are doubtful; see the notes after them.", "structure": {"cell": {"a": 10.28, "b": 3.202, "c": 15.405, "beta": 108.3}, "sites": [["Sc", "2e", 0.0371, 0.25, 0.0991], ["Sc", "2e", 0.1459, 0.25, 0.7987], ["Sc", "2e", 0.4277, 0.25, 0.3913], ["Sc", "2e", 0.5583, 0.25, 0.1004], ["Sc", "2e", 0.6677, 0.25, 0.8175], ["Sc", "2e", 0.7508, 0.25, 0.5006], ["Mg", "2e", 0.3498, 0.25, 0.6914], ["Zr", "2e", 0.2533, 0.25, 0.996], ["Zr", "2e", 0.8539, 0.25, 0.6996], ["Zr", "2e", 0.9723, 0.25, 0.4012]], "relaxed_in": "r²SCAN", "before_relaxation": {"source": "a calculated one from the Alexandria database", "space_group": "P2_1/m", "cell": {"a": 10.224, "b": 3.204, "c": 15.375, "beta": 108.4}, "sites": [["Sc", "2e", 0.0369, 0.25, 0.0995], ["Sc", "2e", 0.1465, 0.25, 0.7983], ["Sc", "2e", 0.4272, 0.25, 0.3917], ["Sc", "2e", 0.5596, 0.25, 0.0991], ["Sc", "2e", 0.6659, 0.25, 0.8177], ["Sc", "2e", 0.75, 0.25, 0.4998], ["Mg", "2e", 0.3501, 0.25, 0.6916], ["Zr", "2e", 0.2524, 0.25, 0.9971], ["Zr", "2e", 0.8523, 0.25, 0.6996], ["Zr", "2e", 0.9733, 0.25, 0.4018]]}}, "values": {"formation_energy_eV_per_atom": 0.028, "energy_above_hull_meV_per_atom": 46, "cohesive_energy_eV_per_atom": 4.27, "band_gap_eV": 0.0, "states_at_fermi_level_per_eV_per_atom": 1.01, "unenhanced_sommerfeld_coefficient_mJ_per_K2_per_mol_of_atoms": 2.37, "density_g_per_cm3": 3.92, "volume_Å3_per_atom": 24.07, "magnetic_order": "ferromagnetic", "kind_of_order_is_decided_in_this_method": false, "net_moment_μB_per_formula_unit": 0.36, "dimensions_of_bonding": 3, "is_polar": false, "nearest_neighbours_Å": {"Sc–Zr": 2.89, "Sc–Mg": 3.05, "Sc–Sc": 3.2}, "neighbours": {"Sc1": "5 Zr (1 at 3.11, 2 at 3.30 and 2 at 3.35 Å) and 8 Sc at 3.20 to 3.32 Å", "Sc2": "4 Zr (1 at 2.89, 1 at 2.91 and 2 at 3.34 Å), 1 Mg at 3.05 Å and 6 Sc (2 at 3.20, 2 at 3.23 and 2 at 3.36 Å)", "Sc3": "9 Sc at 3.20 to 3.59 Å, 2 Zr at 3.22 Å and 2 Mg at 3.35 Å", "Sc4": "3 Zr (1 at 3.04 and 2 at 3.21 Å), 8 Sc at 3.20 to 3.38 Å and 2 Mg at 3.44 Å", "Sc5": "3 Zr (1 at 3.02 and 2 at 3.16 Å), 8 Sc at 3.20 to 3.45 Å and 1 Mg at 3.23 Å [anticuboctahedron]", "Sc6": "4 Zr (1 at 2.91, 1 at 3.12 and 2 at 3.20 Å), 5 Sc (2 at 3.20, 1 at 3.22 and 2 at 3.26 Å) and 2 Mg at 3.23 Å", "Mg": "8 Sc at 3.05 to 3.44 Å, 2 Mg at 3.20 Å and 2 Zr at 3.55 Å [anticuboctahedron]", "Zr1": "9 Sc at 2.89 to 3.30 Å and 2 Zr at 3.20 Å", "Zr2": "7 Sc at 2.91 to 3.35 Å and 4 Zr (2 at 3.15 and 2 at 3.20 Å)", "Zr3": "5 Sc (1 at 3.12, 2 at 3.20 and 2 at 3.34 Å), 6 Zr (2 at 3.15, 2 at 3.20 and 2 at 3.33 Å) and 2 Mg at 3.55 Å"}, "lowest_mixture_of_other_formulas": [{"formula": "Sc2MgZr", "space_group": "P4/mmm", "share_of_atoms": 0.4, "formation_energy_eV_per_atom": -0.032, "structure_is_from": "OQMD"}, {"formula": "Sc", "share_of_atoms": 0.375}, {"formula": "ScZr8", "space_group": "P6/mmm", "share_of_atoms": 0.225, "formation_energy_eV_per_atom": -0.02, "structure_is_by_analogy": true}], "energy_above_that_mixture_meV_per_atom": 46}, "notes_on_the_results": {"notes": ["The magnetic order is undecided, since the lowest states are too close to rank with confidence. DFT often gives a metal weak moments that the real one lacks, so this one's may not be real."]}, "run_times": {"relaxation_and_ground_state": ["The learned potential PET-MAD, first guess at the structure, which DFT may not use (20 atoms): 11 s on 4 vCPUs (AMD EPYC).", "r²SCAN single point (20 atoms, 24 k-points, spin-polarised): 74 s on 4 vCPUs (AMD EPYC).", "r²SCAN single point, 13 runs (20 atoms): from 10 s (96 k-points, light settings) to 3.2 min (96 k-points, spin-polarised, light settings) on 16 vCPUs, summing to 13 min.", "r²SCAN relaxation (20 atoms, 84 k-points, spin-polarised, 5 steps): 1.7 min on 16 vCPUs (AMD EPYC).", "r²SCAN single point with band energies (20 atoms, 192 k-points, bands at 159 k-points, spin-polarised): 2.7 min on 16 vCPUs (AMD EPYC).", "Together these used 4.8 vCPU-hours."]}}